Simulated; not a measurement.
{"material": "amorphous SiO₂/largely crystalline HfO₂ with an oxide layer of 75% Sr and 25% Ta", "family": "dipole layers between amorphous silica and largely crystalline hafnia", "design": {"dopant": "Sr", "codopant": "Ta", "share": 25}, "added_cations_1e14_per_cm2": {"Sr": 5.44, "Ta": 1.81}, "method": "Learned potentials made this structure. NEP89 quenched the two films, and PET-MAD relaxed them, and then, with every mass set to 25 u, melted the middle of the stack at 5000 K, held it at 3200 K for 4.5 ps, cooled it to 1400 K in 9 ps and then to 100 K, and relaxed it. r²SCAN at 500 eV (PAW, Γ point, dipole correction) then relaxed it for up to 12 steps, towards 0.12 eV/Å. Atoms tagged 0 stayed where the potentials put them, and those tagged 2 moved as one body. The undoped stacks' and crystalline oxides' values were calculated beforehand in the DFT code, with the same PAW files. A threshold shift is the vacuum step of a blank, which is the same stack with a layer of HfO₂, less this stack's.", "check_against_measurements": "This method missed its check: for six elements, differences between mean shifts were 0.32 V off, where 0.25 was allowed and predicting no change gives 0.44. That supports a large change's direction, and not its size. The other quantities are unchecked. Measured with Sr alone, in other stacks: the most negative of five caps of unknown dose (Kirsch et al., Applied Physics Letters, 2008), whose shifts were 0.25 to 0.6 V in size (Sivasubramani et al., VLSI Symposium 2007).", "limits": "There is no silicon channel, gate metal or fixed charge, and the layer was put at the interface by hand. The potentials have no explicit long-range electrostatics. PET-MAD's energies favour large dipoles more than r²SCAN's do, so it probably exaggerates differences between layers. The slab's free faces can set its gap. The melt's height is fixed by an assumed volume for each oxide, which the added thickness mostly repeats.", "note": "This is one small glass. Its step scatters from glass to glass by 0.6 to 1.2 V, depending on the layer, so only the mean of many is a prediction. A state's shares are as the DFT code divides it among the atoms, and another division would give other shares.", "zero_of_the_shifts": "The blank only adds HfO₂ to HfO₂, which should shift nothing, yet its vacuum step lies 0.26 ± 0.05 V from that of the stack with no layer, for an unknown cause. So the zero of these shifts is unsure by about that much, and those from the blank were mostly more negative than the measured ones.", "threshold_shift_of_all_cells_V": {"mean": -0.908, "standard_error": 0.078, "cells": 128, "mean_from_the_stack_with_no_layer": -0.643}, "r2SCAN": {"vacuum_step_hafnia_less_silica_eV": 0.361, "slab_gap_eV": 3.189, "highest_filled_state_shares": {"Si": 0.0, "O": 0.94, "Hf": 0.05, "Sr": 0.01, "Ta": 0.0}, "lowest_empty_state_shares": {"Si": 0.21, "O": 0.62, "Hf": 0.01, "Sr": 0.15, "Ta": 0.01}, "threshold_shift_V": -1.609, "largest_force_left_eV_per_angstrom": 0.103, "dopants": {"Sr": {"effective_coordination_number": 4.24, "oxygen_bond_angstrom": 2.506, "share_of_its_oxygens_on_Si": 0.54, "share_of_its_oxygens_on_Hf": 0.5}, "Ta": {"effective_coordination_number": 4.84, "oxygen_bond_angstrom": 1.937, "share_of_its_oxygens_on_Si": 0.27, "share_of_its_oxygens_on_Hf": 0.55}}, "Si_O_Si_bridges": 41, "oxygens_on_one_Si": 14, "O_O_bonds": 0}, "structure_from_the_learned_potentials": {"cell_angstrom": [10.5, 10.5, 29.0], "elements": "Si O O O O O O Si O Si O O Si O Si Si O O O O O O O Si O Si Si Si O Si O O Si O Si O O O Si Si O O O O O O Si Si O O O O O O Si Si O O O O O Si Si O O O O Si O Si O Si Hf O O Hf O O Hf Hf Hf O O Hf O O Hf O O O O O O Hf Hf O O Hf O O O O O O O O Hf O O Hf O O Hf Hf O O Hf O O O O O O Hf O Hf O O O Hf O O O Hf Hf Hf Hf O O O O O Hf Hf O Sr Ta Sr O Sr Sr O O O O O Sr Sr O O Ta O O", "tags": "1110101010101110100110010101011000111110100101100001110011010011010000012111122211122211212122121112111211122212212212112221211112122121212122221111111111111111111", "positions_angstrom": [[8.332, 3.882, 11.785], [4.061, 0.007, 16.482], [2.136, 7.276, 14.095], [4.388, 4.452, 6.004], [2.237, 8.016, 11.601], [7.135, 4.186, 5.937], [1.942, 2.029, 11.746], [8.097, 5.47, 6.312], [4.794, 3.193, 13.915], [2.338, 1.19, 5.748], [6.564, 1.002, 9.716], [5.652, 2.505, 7.381], [5.085, 6.984, 9.42], [6.6, 6.539, 9.912], [0.584, 7.631, 14.437], [0.326, 8.301, 8.373], [3.744, 6.142, 12.406], [5.387, 7.601, 7.981], [7.51, 8.94, 6.915], [3.035, 10.309, 10.794], [1.957, 4.512, 11.072], [2.685, 3.723, 7.716], [7.8, 0.941, 7.505], [0.991, 3.176, 10.976], [9.202, 10.196, 5.36], [5.341, 2.991, 12.438], [0.176, 9.542, 5.691], [3.168, 7.61, 12.896], [9.549, 5.746, 5.611], [3.263, 1.374, 10.997], [10.333, 8.501, 13.274], [5.148, 8.707, 5.72], [6.307, 1.23, 8.153], [0.181, 9.492, 7.305], [2.818, 8.764, 10.31], [4.594, 1.496, 11.976], [9.716, 8.509, 9.464], [3.917, 5.886, 9.761], [7.324, 5.278, 9.085], [5.132, 10.328, 5.976], [8.496, 4.78, 13.069], [1.743, 5.409, 5.776], [5.978, 4.854, 8.218], [9.914, 3.167, 11.513], [0.517, 6.892, 7.583], [3.453, 2.007, 9.523], [3.508, 5.135, 11.162], [0.481, 6.482, 6.009], [0.49, 7.967, 5.223], [2.345, 2.781, 5.291], [3.814, 0.568, 5.431], [4.233, 8.747, 13.286], [4.437, 8.314, 10.174], [7.004, 2.87, 12.203], [2.765, 4.144, 6.146], [6.256, 7.944, 6.651], [7.958, 4.387, 10.281], [10.069, 7.48, 19.671], [8.501, 5.274, 7.888], [3.758, 6.031, 18.624], [6.557, 0.323, 5.313], [7.849, 10.387, 6.244], [8.826, 9.125, 13.573], [1.883, 8.572, 9.039], [1.267, 0.123, 5.119], [0.94, 2.605, 9.425], [5.297, 0.058, 7.602], [2.272, 2.344, 8.461], [1.971, 1.234, 7.332], [5.749, 4.013, 6.827], [7.004, 6.656, 6.032], [3.474, 7.459, 19.335], [10.0, 2.225, 23.446], [1.075, 0.975, 15.311], [0.642, 8.559, 15.748], [0.145, 5.48, 19.64], [4.653, 7.424, 20.466], [3.602, 3.974, 23.873], [2.159, 7.473, 22.351], [4.75, 5.722, 23.439], [3.098, 4.008, 18.506], [9.803, 3.472, 19.226], [6.166, 7.138, 18.289], [9.998, 5.724, 23.455], [6.0, 5.723, 21.854], [6.042, 0.472, 23.82], [0.715, 2.119, 19.769], [4.734, 0.401, 19.725], [8.85, 7.476, 23.881], [7.159, 0.39, 20.293], [8.853, 0.481, 23.881], [1.87, 2.287, 18.144], [8.851, 3.973, 23.876], [4.748, 9.22, 23.445], [0.545, 9.286, 19.624], [0.749, 9.218, 21.869], [1.384, 10.076, 17.853], [8.131, 3.887, 17.995], [8.783, 5.656, 18.682], [0.793, 3.976, 23.819], [6.218, 5.494, 15.033], [2.04, 7.654, 20.057], [1.764, 3.946, 20.232], [3.277, 9.221, 22.057], [6.152, 4.554, 17.667], [1.27, 5.258, 18.076], [5.785, 9.098, 19.768], [8.529, 2.226, 22.057], [0.793, 0.474, 23.819], [7.415, 7.475, 22.348], [9.897, 0.516, 19.873], [3.601, 7.472, 23.872], [10.0, 9.224, 23.456], [5.77, 5.698, 19.69], [8.528, 9.227, 22.07], [3.274, 5.723, 22.056], [8.301, 0.419, 18.596], [0.756, 2.224, 21.864], [4.538, 4.024, 19.984], [9.397, 1.232, 17.013], [0.748, 5.727, 21.868], [3.28, 2.222, 22.063], [6.042, 3.979, 23.82], [5.716, 2.28, 19.735], [3.602, 0.471, 23.876], [8.259, 7.603, 18.38], [4.347, 2.331, 18.199], [6.963, 9.484, 18.094], [1.971, 0.414, 20.2], [7.416, 0.476, 22.353], [7.215, 2.101, 18.359], [8.527, 5.726, 22.066], [6.041, 7.469, 23.815], [8.222, 6.053, 14.845], [7.413, 3.976, 22.348], [3.316, 0.511, 18.218], [4.748, 2.223, 23.452], [7.321, 7.619, 20.299], [6.002, 2.229, 21.869], [9.026, 10.084, 14.917], [0.792, 7.475, 23.829], [6.002, 9.219, 21.862], [2.164, 3.972, 22.347], [2.165, 0.472, 22.349], [7.852, 7.835, 13.837], [5.902, 9.751, 11.671], [5.402, 4.048, 15.924], [8.952, 0.145, 9.991], [7.088, 4.044, 20.138], [0.884, 4.401, 15.97], [3.364, 0.863, 14.512], [4.63, 3.968, 11.348], [10.332, 6.232, 14.733], [8.241, 10.042, 12.35], [3.524, 4.172, 16.392], [6.401, 2.538, 15.808], [8.416, 2.014, 14.829], [5.506, 8.335, 16.326], [8.113, 7.171, 16.444], [9.524, 9.274, 18.02], [0.102, 10.308, 16.344], [3.922, 8.788, 18.498], [8.841, 4.219, 16.114]]}, "structure_after_r2SCAN": {"cell_angstrom": [10.5, 10.5, 29.0], "elements": "Si O O O O O O Si O Si O O Si O Si Si O O O O O O O Si O Si Si Si O Si O O Si O Si O O O Si Si O O O O O O Si Si O O O O O O Si Si O O O O O Si Si O O O O Si O Si O Si Hf O O Hf O O Hf Hf Hf O O Hf O O Hf O O O O O O Hf Hf O O Hf O O O O O O O O Hf O O Hf O O Hf Hf O O Hf O O O O O O Hf O Hf O O O Hf O O O Hf Hf Hf Hf O O O O O Hf Hf O Sr Ta Sr O Sr Sr O O O O O Sr Sr O O Ta O O", "tags": "1110101010101110100110010101011000111110100101100001110011010011010000012111122211122211212122121112111211122212212212112221211112122121212122221111111111111111111", "positions_angstrom": [[8.353, 3.849, 11.674], [3.923, 0.155, 16.145], [2.067, 7.053, 13.972], [4.388, 4.452, 6.004], [2.302, 7.876, 11.573], [7.135, 4.186, 5.937], [1.957, 1.998, 11.71], [8.097, 5.47, 6.312], [4.713, 3.463, 13.542], [2.338, 1.19, 5.748], [6.574, 1.057, 9.701], [5.652, 2.505, 7.381], [5.077, 6.975, 9.407], [6.588, 6.517, 9.916], [0.561, 7.615, 14.268], [0.326, 8.301, 8.373], [3.752, 5.918, 12.305], [5.387, 7.601, 7.981], [7.51, 8.94, 6.915], [2.989, 10.237, 10.851], [1.977, 4.432, 10.928], [2.685, 3.723, 7.716], [7.8, 0.941, 7.505], [0.997, 3.113, 10.923], [9.202, 10.196, 5.36], [5.36, 2.992, 12.181], [0.176, 9.542, 5.691], [3.194, 7.361, 12.858], [9.549, 5.746, 5.611], [3.274, 1.293, 10.981], [10.328, 8.432, 13.044], [5.148, 8.707, 5.72], [6.307, 1.23, 8.153], [0.181, 9.492, 7.305], [2.829, 8.709, 10.322], [4.618, 1.465, 11.916], [9.689, 8.506, 9.429], [3.877, 5.899, 9.645], [7.32, 5.276, 9.07], [5.132, 10.328, 5.976], [8.498, 4.821, 12.886], [1.743, 5.409, 5.776], [5.978, 4.854, 8.218], [9.93, 3.13, 11.458], [0.517, 6.892, 7.583], [3.433, 1.909, 9.493], [3.532, 5.026, 10.99], [0.481, 6.482, 6.009], [0.49, 7.967, 5.223], [2.345, 2.781, 5.291], [3.814, 0.568, 5.431], [4.357, 8.344, 13.337], [4.46, 8.298, 10.177], [7.028, 2.848, 12.089], [2.765, 4.144, 6.146], [6.256, 7.944, 6.651], [7.974, 4.324, 10.179], [9.976, 7.626, 19.297], [8.501, 5.274, 7.888], [3.657, 6.165, 18.205], [6.557, 0.323, 5.313], [7.849, 10.387, 6.244], [8.867, 9.147, 13.305], [1.88, 8.563, 9.043], [1.267, 0.123, 5.119], [0.915, 2.544, 9.377], [5.297, 0.058, 7.602], [2.272, 2.344, 8.461], [1.971, 1.234, 7.332], [5.749, 4.013, 6.827], [7.004, 6.656, 6.032], [3.375, 7.583, 18.941], [9.917, 2.366, 23.052], [0.93, 1.224, 14.995], [0.708, 8.695, 15.446], [0.072, 5.64, 19.26], [4.544, 7.545, 20.081], [3.519, 4.114, 23.478], [2.077, 7.613, 21.956], [4.668, 5.863, 23.044], [3.0, 4.138, 18.148], [9.716, 3.616, 18.865], [6.071, 7.234, 17.902], [9.915, 5.865, 23.06], [5.917, 5.864, 21.46], [5.959, 0.613, 23.426], [0.616, 2.251, 19.391], [4.643, 0.523, 19.375], [8.768, 7.616, 23.487], [7.064, 0.532, 19.9], [8.771, 0.622, 23.486], [1.746, 2.435, 17.734], [8.768, 4.114, 23.482], [4.666, 9.36, 23.05], [0.438, 9.417, 19.266], [0.667, 9.358, 21.475], [1.306, 10.204, 17.516], [8.016, 4.029, 17.737], [8.725, 5.816, 18.288], [0.71, 4.116, 23.425], [6.122, 5.597, 14.684], [1.944, 7.777, 19.66], [1.692, 4.076, 19.831], [3.195, 9.362, 21.662], [6.014, 4.639, 17.309], [1.18, 5.384, 17.692], [5.693, 9.226, 19.395], [8.446, 2.366, 21.663], [0.711, 0.615, 23.425], [7.332, 7.615, 21.953], [9.805, 0.656, 19.487], [3.519, 7.613, 23.477], [9.918, 9.364, 23.062], [5.652, 5.832, 19.32], [8.446, 9.367, 21.676], [3.191, 5.864, 21.661], [8.197, 0.539, 18.219], [0.674, 2.364, 21.469], [4.441, 4.157, 19.616], [9.32, 1.36, 16.668], [0.665, 5.868, 21.473], [3.198, 2.362, 21.668], [5.96, 4.12, 23.425], [5.615, 2.393, 19.36], [3.52, 0.611, 23.481], [8.158, 7.748, 17.995], [4.226, 2.447, 17.853], [6.86, 9.611, 17.713], [1.885, 0.567, 19.808], [7.333, 0.616, 21.958], [7.105, 2.22, 17.966], [8.444, 5.866, 21.672], [5.959, 7.61, 23.421], [8.102, 6.138, 14.571], [7.33, 4.116, 21.953], [3.213, 0.623, 17.9], [4.666, 2.363, 23.057], [7.227, 7.773, 19.899], [5.92, 2.37, 21.474], [9.022, 10.102, 14.646], [0.709, 7.616, 23.434], [5.92, 9.359, 21.468], [2.081, 4.113, 21.952], [2.082, 0.612, 21.954], [7.755, 7.944, 13.43], [6.017, 9.363, 11.9], [5.307, 4.15, 15.574], [8.946, 0.207, 9.889], [7.01, 4.193, 19.727], [0.659, 4.297, 15.716], [3.284, 1.641, 14.56], [4.704, 3.883, 10.98], [10.208, 6.294, 14.62], [8.336, 10.135, 12.124], [3.409, 4.135, 15.944], [6.128, 2.534, 15.385], [8.268, 2.058, 14.581], [5.239, 8.454, 15.958], [7.973, 7.356, 16.061], [9.437, 9.412, 17.638], [0.061, 10.441, 16.005], [3.829, 8.918, 18.127], [8.608, 4.309, 15.798]]}, "run_times": ["melt and quench of 2 cells with the learned potential PET-MAD, 64 runs (163 atoms): 2,571 to 5,003 s each on 4 vCPUs (AMD EPYC, Intel Xeon).", "r²SCAN relaxation, 128 runs (163 atoms): 130 to 856 s each on 16 vCPUs (AMD EPYC, Intel Xeon).", "HSE06 single point, 4 runs (163 atoms): 419 to 709 s each on 16 vCPUs (AMD EPYC, Intel Xeon)."]}